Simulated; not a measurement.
{"formula": "Sr3Ga2HfO8", "space_group": "P-3m1", "property": "spin–orbit splittings at the band edges", "method": {"name": "r²SCAN with spin–orbit coupling", "program": "dft", "known_error": "In our tests on 11 semiconductors with no atom heavier than tellurium, r²SCAN's split-off energies were typically 5% under the measured ones (in Carrier and Wei, arXiv:cond-mat/0403409), while its gaps are usually too narrow, and its spin splittings have had only one test against measurement (Sakano et al., arXiv:1205.3005)."}, "notes": ["The bands, and so the gap, were made self-consistent with spin–orbit coupling, with no atom moved.", "The crystal has an inversion, which with time reversal keeps every level twofold, so no band's spins are split.", "The remaining notes are on the crystal's structure and ground state.", "The gap in r²SCAN is typically 20 to 30% too narrow, by our tests."], "values": {"r²SCAN_gap_without_the_coupling_eV": 4.21, "r²SCAN_gap_with_the_coupling_eV": 4.21, "valence_top_at": "K", "conduction_bottom_at": "Γ", "valence_spin_splitting_meV": 0, "valence_spin_splitting_coefficient_α_eV_Å": 0, "conduction_spin_splitting_meV": 0, "conduction_spin_splitting_coefficient_α_eV_Å": 0}, "structure": {"cell": {"a": 5.688, "c": 7.153}, "sites": [["Sr", "1a", 0, 0, 0], ["Sr", "2d", "1/3", "2/3", 0.3548], ["Ga", "2d", "1/3", "2/3", 0.7958], ["Hf", "1b", 0, 0, 0.5], ["O", "2d", "1/3", "2/3", 0.0409], ["O", "6i", 0.1667, 0.8333, 0.6732]], "relaxed_in": "r²SCAN", "starting_structure": "a calculated one from the Alexandria database"}, "ground_state": {"method": "r²SCAN", "program": "dft", "energy_above_hull_meV_per_atom": 79, "magnetic_order": "none"}, "notes_on_the_results": {"notes": ["Without the coupling, neither edge is a threefold level that lies clear of the other bands, so no split-off energy is given."]}, "run_times": {"this_property": ["r²SCAN+SOC single point with band energies (14 atoms, 4×4×4 k-mesh, with a search for the band edges over many further k-points): 11 s on 16 vCPUs (AMD EPYC)."]}}